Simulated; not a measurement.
{"formula": "Sc2Se3", "space_group": "Fddd", "property": "surface energy and band edges", "of": {"face": "(1 0 3)", "termination": "Sc2Se3, with Sc2Se3 at 2.73 Å beneath it as cut"}, "method": {"name": "r²SCAN on a slab, with HSE06 for the band edges that are marked so", "program": "dft", "known_error": "In our tests on ten faces, ionisation energies were on average 0.4 eV off in HSE06 and 0.8 in r²SCAN, and up to 1.1 and 1.7 too low (MgO), and seven faces' affinities 0.3 and 0.4 eV off on average, and up to 0.9 and 1.2; the surface energy is untested."}, "notes": ["The cut breaks 9.0 Sc–Se (2.69 to 2.73 Å) bonds per nm², for the two new faces together.", "The slab is bare and stoichiometric. A learned potential (PET-OMat) chose its cut and starting positions, from which r²SCAN relaxed it, with its middle held. A reconstruction may have been missed."], "structure": {"origin_choice": 2, "cell": {"a": 7.724, "b": 10.882, "c": 23.079}, "sites": [["Sc", "16g", 0.125, 0.125, 0.042], ["Sc", "16g", 0.125, 0.125, 0.3762], ["Se", "16e", 0.3703, 0.125, 0.125], ["Se", "32h", 0.1199, 0.3722, 0.2066]], "relaxed_in": "r²SCAN", "starting_structure": "a calculated one from the Materials Project", "slab": {"atoms": 120, "thickness_A": 16.4, "surface_cell": {"a": 10.88, "b": 16.35, "gamma": 90.0}}}, "values": {"surface_energy_J_per_m2": 0.48, "ionisation_energy_eV": 5.47, "electron_affinity_eV": 4.49, "ionisation_energy_hse06_eV": 5.7, "electron_affinity_hse06_eV": 4.24, "gap_at_face_eV": 0.98, "tensile_surface_stress_averaged_over_directions_N_per_m": 0.9, "outer_atoms_move_out_from_slab_middle_A": {"Se": {"least": -0.01, "greatest": 0.33}, "Sc": -0.17}}, "ground_state": {"method": "r²SCAN", "program": "dft", "energy_above_hull_meV_per_atom": 0, "magnetic_order": "none"}, "notes_on_the_results": {"notes": ["The remaining notes are on the crystal's structure and ground state.", "At its size, the gap in r²SCAN is typically 20 to 40% too narrow, by our tests, and can be under half the real one."]}, "run_times": {"this_property": ["The learned potential PET-OMat, first guess at the structure, which DFT may not use (20 atoms): 8 s on 4 vCPUs (Intel Xeon).", "The learned potential PET-OMat, screening and relaxations of candidate slabs, 3 runs (at most 128 atoms): from 32 s (1 face) to 4.8 min (15 faces) on 16 vCPUs (Intel Xeon), summing to 6.5 min.", "r²SCAN relaxation in a fixed cell, 6 runs (cell with vacuum): from 30 s (20 atoms, 16 k-points, 3 steps) to 20 min (120 atoms, 6 k-points, 4 steps) on 16 vCPUs, summing to 47 min.", "r²SCAN single point, 9 runs: from 14 s (20 atoms, 25 k-points, cell with vacuum) to 4.9 min (120 atoms, 6 k-points, cell with vacuum) on 16 vCPUs (AMD EPYC), summing to 15 min.", "r²SCAN single point, 3 runs (20 atoms): from 43 s (75 k-points) to 77 s (84 k-points) on 4 vCPUs (Intel Xeon), summing to 2.9 min.", "r²SCAN single point with band energies, 3 runs (cell with vacuum): from 65 s (40 atoms, 25 k-points, bands at 20 k-points) to 27 min (120 atoms, 6 k-points, bands at 12 k-points) on 16 vCPUs, summing to 34 min.", "r²SCAN single point with band energies, 2 runs (20 atoms, bands at 1 k-point): 32 s (32 k-points) and 37 s (63 k-points) on 4 vCPUs (Intel Xeon).", "HSE06 single point, 2 runs: 85 s (20 atoms, 32 k-points) and 25 min (80 atoms, 2 k-points, cell with vacuum) on 32 vCPUs (AMD EPYC).", "HSE06 single point, 2 runs (cell with vacuum): 4.8 min (20 atoms, 9 k-points) and 17 min (40 atoms, 6 k-points) on 16 vCPUs.", "Together these used 47 vCPU-hours.", "These runs were for 3 cuts of its faces together."]}}